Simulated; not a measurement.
{"formula": "C20H30Cl2O2P2Pt", "space_group": "P-1", "property": "Bader charges", "method": {"name": "r²SCAN+rVV10, with Bader's analysis of the density", "program": "our DFT code", "known_error": "In our tests on over 100 crystals, our DFT code's and VASP's mean charges of an element differed by 0.01 e in the median, and by about 0.3 e at most, in perchlorates, where our DFT code's match a calculation with all the electrons."}, "notes": ["Sites are numbered by element in the order of the structure's list, and are given only where an element's atoms differ by 0.05 e or more.", "A Bader charge is not an oxidation state: in a salt it's usually smaller, and in an alloy it also counts how the atoms share the space.", "Our own script averages the atoms' charges, and gives any maximum of the density on a bond between two like atoms of a non-metal or metalloid to those atoms.", "The values leave out spin–orbit coupling.", "The remaining notes are on the crystal's structure and ground state.", "In a crystal of molecules, the gap in r²SCAN+rVV10 was typically 35 to 45% narrower than by G₀W₀ in our tests.", "With spin–orbit coupling a gap in r²SCAN+rVV10 is usually too narrow, so it needn't be nearer the real one than the gap without."], "structure": {"cell": {"a": 7.869, "b": 7.752, "c": 9.385, "alpha": 100.65, "beta": 102.79, "gamma": 97.73}, "sites": [["Pt", "1a", 0, 0, 0], ["H", "2i", 0.0228, 0.3709, 0.4888], ["H", "2i", 0.1026, 0.2978, 0.736], ["H", "2i", 0.1565, 0.7054, 0.8516], ["H", "2i", 0.1417, 0.4585, -0.0045], ["H", "2i", 0.1776, 0.6447, 0.2604], ["H", "2i", 0.2814, 0.0612, 0.7743], ["H", "2i", 0.3028, 0.9767, 0.3148], ["H", "2i", 0.2956, 0.3149, 0.9708], ["H", "2i", 0.282, 0.568, 0.4181], ["H", "2i", 0.3789, 0.9009, 0.5621], ["H", "2i", 0.3702, 0.5483, 0.0415], ["H", "2i", 0.4117, 0.6801, 0.3193], ["H", "2i", 0.4207, 0.5459, 0.7489], ["H", "2i", 0.4819, 0.2244, 0.1921], ["H", "2i", 0.4944, 0.3438, 0.376], ["C", "2i", 0.1049, 0.2714, 0.5056], ["C", "2i", 0.1488, 0.2285, 0.6448], ["C", "2i", 0.1621, 0.1828, 0.3862], ["C", "2i", 0.2488, 0.0964, 0.6661], ["C", "2i", 0.2613, 0.049, 0.4076], ["C", "2i", 0.2737, 0.4333, 0.0426], ["C", "2i", 0.3038, 0.0063, 0.5469], ["C", "2i", 0.2958, 0.41, 0.2035], ["C", "2i", 0.2897, 0.5858, 0.3067], ["C", "2i", 0.4729, 0.3524, 0.2588], ["P", "2i", 0.1061, 0.2398, 0.2054], ["O", "2i", 0.0446, 0.6406, 0.7806], ["Cl", "2i", 0.2791, 0.9235, 0.0265]], "relaxed_in": "r²SCAN+rVV10", "starting_structure": "a measured one from the Crystallography Open Database"}, "values": {"mean_charges_e": {"Pt": 0.22, "H": 0.08, "C": -0.14, "P": 2.06, "O": -1.41, "Cl": -0.52}, "charges_of_unlike_sites_e": {"H1": 0.06, "H2": 0.06, "H3": 0.62, "H4": 0.01, "H5": 0.03, "H6": 0.07, "H7": 0.08, "H8": 0.02, "H9": 0.01, "H10": 0.05, "H11": 0.02, "H12": 0.03, "H13": 0.02, "H14": 0.04, "H15": 0.01, "C1": -0.03, "C2": -0.03, "C3": -0.69, "C4": -0.05, "C5": -0.04, "C6": -0.03, "C7": -0.03, "C8": -0.42, "C9": -0.03, "C10": -0.04}, "mean_basin_volumes_Å3": {"Pt": 25.1, "H": 6.3, "C": 10.4, "P": 9.2, "O": 17.0, "Cl": 30.1}}, "ground_state": {"method": "r²SCAN+rVV10", "program": "our DFT code", "energy_above_hull_meV_per_atom": 99, "magnetic_order": "none"}, "notes_on_the_results": {"notes": ["The remaining notes are on the crystal's structure and ground state.", "Its volume ends 7% smaller than in the measured structure from which it began. The calculation leaves out thermal and zero-point expansion."]}, "run_times": {"this_property": ["Our DFT code, r²SCAN+rVV10 single point with Bader charges (57 atoms, 96 k-points): 41 s on 16 vCPUs (AMD EPYC)."]}}